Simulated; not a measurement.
{"material": "amorphous SiO₂/largely crystalline HfO₂ with an oxide layer of Ce", "family": "dipole layers between amorphous silica and largely crystalline hafnia", "design": {"dopant": "Ce", "codopant": null, "share": 50}, "added_cations_1e14_per_cm2": {"Ce": 7.26}, "method": "Learned potentials made this structure. NEP89 quenched the two films, and PET-MAD relaxed them, and then, with every mass set to 25 u, melted the middle of the stack at 5000 K, held it at 3200 K for 4.5 ps, cooled it to 1400 K in 9 ps and then to 100 K, and relaxed it. r²SCAN at 500 eV (PAW, Γ point, dipole correction) then relaxed it for up to 12 steps, towards 0.12 eV/Å. Atoms tagged 0 stayed where the potentials put them, and those tagged 2 moved as one body. The undoped stacks' and crystalline oxides' values were calculated beforehand in the DFT code, with the same PAW files. A threshold shift is the vacuum step of a blank, which is the same stack with a layer of HfO₂, less this stack's.", "check_against_measurements": "This method missed its check: for six elements, differences between mean shifts were 0.32 V off, where 0.25 was allowed and predicting no change gives 0.44. That supports a large change's direction, and not its size. The other quantities are unchecked. No measured shift was compared for Ce.", "limits": "There is no silicon channel, gate metal or fixed charge, and the layer was put at the interface by hand. The potentials have no explicit long-range electrostatics. PET-MAD's energies favour large dipoles more than r²SCAN's do, so it probably exaggerates differences between layers. The slab's free faces can set its gap. The melt's height is fixed by an assumed volume for each oxide, which the added thickness mostly repeats.", "note": "This is one small glass. Its step scatters from glass to glass by 0.6 to 1.2 V, depending on the layer, so only the mean of many is a prediction. A state's shares are as the DFT code divides it among the atoms, and another division would give other shares.", "zero_of_the_shifts": "The blank only adds HfO₂ to HfO₂, which should shift nothing, yet its vacuum step lies 0.26 ± 0.05 V from that of the stack with no layer, for an unknown cause. So the zero of these shifts is unsure by about that much, and those from the blank were mostly more negative than the measured ones.", "threshold_shift_of_all_cells_V": {"mean": -0.481, "standard_error": 0.057, "cells": 124, "mean_from_the_stack_with_no_layer": -0.22}, "r2SCAN": {"vacuum_step_hafnia_less_silica_eV": -0.962, "slab_gap_eV": 1.103, "highest_filled_state_shares": {"Si": 0.0, "O": 0.87, "Hf": 0.03, "Ce": 0.1}, "lowest_empty_state_shares": {"Si": 0.0, "O": 0.04, "Hf": 0.0, "Ce": 0.96}, "threshold_shift_V": -0.955, "largest_force_left_eV_per_angstrom": 0.11, "dopants": {"Ce": {"effective_coordination_number": 4.74, "oxygen_bond_angstrom": 2.223, "share_of_its_oxygens_on_Si": 0.52, "share_of_its_oxygens_on_Hf": 0.42}}, "Si_O_Si_bridges": 39, "oxygens_on_one_Si": 19, "O_O_bonds": 0}, "structure_from_the_learned_potentials": {"cell_angstrom": [10.5, 10.5, 29.0], "elements": "Si Si O O Si O Si O O O O O Si O O O Si O O O O Si O O Si O O O O O Si O O O O O O Si O O Si O O O Si O O O O O O Si O Si O O O Si O Si Si O Si Si Si Si Si O Si O Si O O O O Hf O Hf O O Hf O O Hf Hf Hf O Hf Hf O Hf O O O O O O O O Hf Hf O O O Hf Hf O Hf O O O O O Hf O O Hf Hf O O O Hf O O O O O Hf O O O Hf Hf O O O O Hf Hf Hf O O O O O O Ce O O Ce Ce Ce Ce O O O O O O Ce O O Ce O Ce O O O", "tags": "111011001010100101001111001110011000111011100111001000000111101000000110222122221111121121111222212122212212221121122211112111211122212211212121111111111111111111111111", "positions_angstrom": [[2.328, 3.593, 16.073], [3.085, 4.644, 10.722], [9.613, 7.741, 9.646], [8.092, 8.083, 7.501], [0.039, 1.937, 8.421], [0.086, 9.553, 11.926], [3.524, 4.917, 7.527], [3.116, 3.634, 6.582], [1.937, 10.121, 10.226], [4.098, 6.416, 5.035], [6.153, 4.596, 9.984], [0.769, 2.7, 5.606], [3.703, 7.672, 11.455], [2.774, 8.664, 6.005], [2.64, 6.227, 7.168], [5.131, 7.974, 12.206], [5.498, 5.743, 5.667], [10.19, 1.917, 10.033], [1.29, 6.825, 5.079], [4.812, 10.078, 5.599], [7.506, 9.458, 10.084], [9.008, 5.852, 12.509], [3.41, 6.082, 11.421], [4.167, 3.52, 11.262], [6.309, 0.128, 5.793], [5.06, 5.32, 7.174], [10.018, 7.111, 12.544], [6.199, 5.772, 15.746], [3.281, 4.675, 9.106], [6.863, 2.955, 7.236], [2.055, 2.389, 6.562], [5.344, 2.231, 9.169], [3.558, 10.339, 15.656], [10.346, 6.828, 7.42], [1.585, 2.335, 8.12], [8.13, 5.674, 8.514], [2.491, 5.127, 16.456], [8.542, 2.214, 10.578], [8.732, 1.333, 11.92], [6.619, 6.899, 5.611], [9.631, 8.633, 12.98], [10.233, 0.407, 7.979], [9.689, 4.411, 12.642], [3.594, 10.123, 8.034], [2.75, 7.057, 5.774], [7.828, 1.452, 9.295], [5.798, 0.483, 13.524], [8.0, 6.035, 13.791], [6.418, 1.572, 5.034], [9.166, 7.465, 5.179], [2.069, 0.762, 12.71], [3.431, 10.082, 6.428], [10.021, 4.987, 5.669], [7.791, 7.989, 5.894], [2.642, 0.963, 6.064], [6.151, 4.342, 5.06], [6.517, 0.387, 7.378], [3.566, 8.85, 16.281], [8.155, 3.464, 15.929], [3.452, 9.78, 9.607], [5.544, 3.166, 10.508], [9.66, 3.036, 7.589], [7.696, 5.059, 9.965], [9.029, 7.041, 8.34], [10.364, 6.546, 5.809], [6.956, 3.012, 5.603], [6.589, 1.735, 8.264], [8.534, 3.008, 5.207], [9.867, 3.431, 6.014], [8.601, 3.776, 10.248], [1.724, 9.923, 11.88], [7.341, 9.453, 5.341], [5.932, 7.412, 23.96], [8.325, 9.16, 21.953], [3.125, 0.411, 23.908], [9.1, 9.316, 16.17], [5.604, 2.161, 22.149], [9.742, 0.407, 22.438], [5.932, 0.412, 23.96], [3.075, 9.162, 21.951], [0.135, 0.158, 18.737], [0.908, 3.055, 16.763], [2.16, 4.066, 19.494], [3.238, 2.257, 19.913], [9.644, 2.018, 16.196], [7.076, 9.16, 23.538], [2.162, 8.126, 16.145], [7.841, 2.17, 19.776], [4.49, 7.411, 22.433], [4.238, 7.411, 20.381], [3.314, 9.056, 19.685], [8.012, 6.034, 11.21], [0.089, 0.272, 16.682], [5.604, 5.66, 22.148], [3.074, 2.162, 21.951], [0.683, 0.408, 23.964], [3.074, 5.664, 21.951], [5.684, 2.767, 14.81], [8.373, 3.912, 23.912], [1.224, 6.626, 16.995], [1.828, 5.658, 23.538], [5.932, 3.912, 23.962], [0.353, 9.16, 22.15], [4.008, 0.406, 20.182], [7.077, 5.66, 23.538], [1.828, 2.159, 23.538], [2.282, 3.142, 14.476], [7.077, 2.16, 23.539], [0.682, 3.909, 23.966], [3.123, 3.911, 23.906], [0.105, 5.525, 15.494], [10.078, 5.267, 18.188], [8.324, 2.162, 21.954], [8.561, 5.583, 19.685], [3.634, 2.759, 16.631], [3.124, 7.411, 23.909], [9.74, 7.409, 22.438], [4.491, 3.912, 22.434], [6.884, 0.485, 20.118], [9.703, 3.882, 20.35], [7.222, 4.07, 19.791], [3.508, 5.642, 19.677], [0.352, 5.659, 22.152], [2.14, 6.746, 18.786], [4.442, 3.802, 20.321], [8.204, 0.695, 15.476], [0.352, 2.159, 22.153], [5.906, 7.256, 17.434], [1.449, 1.68, 19.195], [7.416, 8.111, 15.945], [0.684, 7.409, 23.963], [1.829, 9.158, 23.537], [9.74, 3.908, 22.439], [7.524, 5.992, 17.954], [8.374, 7.411, 23.913], [8.374, 0.41, 23.911], [4.825, 5.709, 18.16], [7.889, 9.279, 19.895], [4.492, 0.412, 22.435], [0.413, 3.533, 18.793], [5.603, 9.162, 22.148], [9.512, 0.416, 20.372], [8.324, 5.663, 21.953], [6.475, 2.27, 18.069], [4.774, 7.962, 15.62], [9.11, 7.447, 20.297], [7.479, 2.068, 13.912], [2.586, 8.584, 12.255], [4.137, 8.811, 17.828], [6.296, 7.352, 14.137], [9.517, 9.842, 9.704], [6.355, 10.062, 11.645], [5.928, 3.812, 17.041], [6.508, 8.224, 19.015], [8.003, 8.85, 12.841], [9.952, 7.631, 16.874], [1.476, 9.354, 19.231], [3.682, 8.18, 9.895], [9.998, 2.226, 14.227], [3.939, 1.483, 14.486], [10.067, 9.02, 14.448], [6.605, 2.416, 11.474], [8.767, 5.77, 16.081], [8.845, 9.704, 18.198], [0.72, 2.859, 12.69], [1.67, 4.102, 11.237], [4.532, 0.013, 10.548], [9.38, 2.132, 18.308]]}, "structure_after_r2SCAN": {"cell_angstrom": [10.5, 10.5, 29.0], "elements": "Si Si O O Si O Si O O O O O Si O O O Si O O O O Si O O Si O O O O O Si O O O O O O Si O O Si O O O Si O O O O O O Si O Si O O O Si O Si Si O Si Si Si Si Si O Si O Si O O O O Hf O Hf O O Hf O O Hf Hf Hf O Hf Hf O Hf O O O O O O O O Hf Hf O O O Hf Hf O Hf O O O O O Hf O O Hf Hf O O O Hf O O O O O Hf O O O Hf Hf O O O O Hf Hf Hf O O O O O O Ce O O Ce Ce Ce Ce O O O O O O Ce O O Ce O Ce O O O", "tags": "111011001010100101001111001110011000111011100111001000000111101000000110222122221111121121111222212122212212221121122211112111211122212211212121111111111111111111111111", "positions_angstrom": [[2.306, 3.382, 16.03], [3.087, 4.552, 10.702], [9.59, 7.776, 9.643], [8.092, 8.083, 7.501], [0.032, 1.966, 8.473], [0.064, 9.399, 11.885], [3.524, 4.917, 7.527], [3.116, 3.634, 6.582], [1.927, 10.043, 10.206], [4.098, 6.416, 5.035], [6.114, 4.648, 9.906], [0.769, 2.7, 5.606], [3.665, 7.574, 11.404], [2.774, 8.664, 6.005], [2.64, 6.227, 7.168], [5.092, 7.828, 12.167], [5.498, 5.743, 5.667], [10.152, 1.898, 10.09], [1.29, 6.825, 5.079], [4.812, 10.078, 5.599], [7.423, 9.399, 9.981], [9.032, 5.646, 12.439], [3.338, 5.998, 11.403], [4.228, 3.502, 11.284], [6.309, 0.128, 5.793], [5.06, 5.32, 7.174], [10.06, 6.89, 12.498], [6.113, 5.518, 15.582], [3.299, 4.619, 9.098], [6.863, 2.955, 7.236], [2.055, 2.389, 6.562], [5.344, 2.22, 9.18], [3.604, 10.144, 15.605], [10.346, 6.828, 7.42], [1.585, 2.335, 8.12], [8.13, 5.674, 8.514], [2.5, 4.902, 16.439], [8.374, 2.197, 10.62], [8.581, 1.089, 11.817], [6.619, 6.899, 5.611], [9.625, 8.414, 12.893], [10.219, 0.422, 8.04], [9.663, 4.173, 12.468], [3.594, 10.123, 8.034], [2.75, 7.057, 5.774], [7.802, 1.4, 9.288], [5.816, 0.502, 13.396], [8.039, 5.725, 13.738], [6.418, 1.572, 5.034], [9.166, 7.465, 5.179], [2.009, 0.623, 12.68], [3.431, 10.082, 6.428], [10.021, 4.987, 5.669], [7.791, 7.989, 5.894], [2.642, 0.963, 6.064], [6.151, 4.342, 5.06], [6.517, 0.387, 7.378], [3.563, 8.639, 16.172], [8.166, 3.2, 15.888], [3.451, 9.73, 9.595], [5.572, 3.215, 10.454], [9.66, 3.036, 7.589], [7.685, 5.021, 9.912], [9.029, 7.041, 8.34], [10.364, 6.546, 5.809], [6.956, 3.012, 5.603], [6.589, 1.735, 8.264], [8.534, 3.008, 5.207], [9.867, 3.431, 6.014], [8.573, 3.71, 10.094], [1.688, 9.789, 11.837], [7.341, 9.453, 5.341], [5.84, 7.092, 23.817], [8.232, 8.841, 21.81], [3.032, 0.091, 23.765], [9.016, 9.045, 16.065], [5.511, 1.842, 22.006], [9.649, 0.088, 22.295], [5.839, 0.092, 23.818], [2.983, 8.842, 21.808], [0.085, -0.127, 18.603], [0.862, 2.846, 16.662], [2.034, 3.785, 19.512], [3.156, 1.939, 19.774], [9.668, 1.732, 16.095], [6.984, 8.841, 23.395], [2.152, 7.932, 15.994], [7.797, 1.751, 19.638], [4.398, 7.091, 22.291], [4.18, 7.09, 20.246], [3.223, 8.728, 19.578], [7.999, 5.934, 11.201], [0.059, -0.02, 16.558], [5.511, 5.341, 22.005], [2.982, 1.842, 21.808], [0.59, 0.088, 23.821], [2.982, 5.344, 21.808], [5.674, 2.628, 14.861], [8.28, 3.592, 23.769], [1.224, 6.445, 16.867], [1.735, 5.338, 23.396], [5.839, 3.592, 23.819], [0.26, 8.84, 22.008], [3.904, 0.091, 20.046], [6.985, 5.34, 23.396], [1.735, 1.839, 23.395], [2.3, 2.96, 14.422], [6.984, 1.84, 23.396], [0.59, 3.589, 23.823], [3.03, 3.591, 23.764], [0.172, 5.342, 15.366], [10.017, 5.0, 18.091], [8.232, 1.842, 21.811], [8.487, 5.292, 19.52], [3.557, 2.489, 16.624], [3.032, 7.092, 23.767], [9.648, 7.089, 22.296], [4.399, 3.592, 22.291], [6.811, 0.117, 20.031], [9.556, 3.572, 20.209], [7.138, 3.694, 19.39], [3.419, 5.342, 19.558], [0.26, 5.339, 22.009], [2.107, 6.514, 18.68], [4.394, 3.47, 20.118], [8.184, 0.459, 15.359], [0.259, 1.84, 22.01], [5.827, 6.975, 17.301], [1.379, 1.404, 19.026], [7.377, 7.815, 15.818], [0.592, 7.089, 23.82], [1.736, 8.838, 23.394], [9.648, 3.589, 22.296], [7.445, 5.665, 17.772], [8.281, 7.092, 23.77], [8.281, 0.09, 23.768], [4.788, 5.421, 18.059], [7.832, 8.935, 19.764], [4.399, 0.093, 22.292], [0.339, 3.259, 18.707], [5.51, 8.842, 22.005], [9.427, 0.14, 20.223], [8.232, 5.343, 21.81], [6.473, 1.746, 17.938], [4.744, 7.74, 15.484], [9.049, 7.124, 20.137], [7.477, 1.943, 13.909], [2.551, 8.464, 12.223], [4.114, 8.524, 17.722], [6.232, 6.947, 14.066], [9.451, 9.89, 9.732], [6.325, 9.812, 11.605], [6.028, 3.532, 17.278], [6.478, 7.852, 18.903], [8.005, 8.613, 12.708], [9.92, 7.382, 16.785], [1.398, 9.052, 19.089], [3.679, 8.119, 9.86], [9.942, 2.045, 14.123], [3.993, 1.365, 14.512], [10.034, 8.774, 14.373], [6.738, 2.572, 11.4], [8.81, 5.502, 15.964], [8.771, 9.436, 18.069], [0.741, 2.668, 12.605], [1.696, 3.936, 11.183], [4.521, -0.054, 10.561], [9.35, 1.824, 18.173]]}, "run_times": ["melt and quench of 2 cells with the learned potential PET-MAD, 64 runs (168 atoms): 2,114 to 5,692 s each on 4 vCPUs (AMD EPYC, Intel Xeon).", "r²SCAN relaxation, 128 runs (168 atoms): 595 to 18,327 s each on 16 vCPUs (AMD EPYC, Intel Xeon).", "HSE06 single point, 4 runs (168 atoms): 548 to 1,435 s each on 16 vCPUs (AMD EPYC, Intel Xeon)."]}